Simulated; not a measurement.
{"formula": "Sm2OSeF2", "space_group": "P6_3/m", "property": "electronic permittivity and Born charges", "method": {"name": "HSE06 perturbation theory, with the ions held, on the structure from r²SCAN", "program": "our DFT code", "known_error": "In our tests of HSE06 on 19 crystals without moments, the electronic permittivity was typically 2% from the measured one, and at worst 35% too low, but no tested crystal had 4f in the core."}, "notes": ["The indices and the reflectance, at normal incidence, hold well below the gap and above the vibrations, and the polarisability is by Clausius and Mossotti's relation. A single permittivity is a mean over directions, and the single index and the reflectance follow from the mean electronic permittivity. The principal indices are listed lowest first, and the birefringence is their spread.", "Tensors have x along a and y in the plane of a and b, and a Born tensor is that of the atom at its site's listed position, with a row for each direction of the field. An element's sites are numbered in the structure's order.", "The structure's stability wasn't tested in HSE06.", "The remaining notes are on the crystal's structure and ground state.", "Sm is calculated as trivalent, with its 4f electrons held in the core, so their moment and levels are left out. Its PAW file is pslibrary's, regenerated with an added f projector that was set by agreement with VASP.", "Sm's empty 4f level may really lie below the conduction band, and narrow the gap.", "The gap in r²SCAN is usually too narrow, unless a real 4f level lies inside it."], "caution": "Some of these results are doubtful; see the notes after them.", "structure": {"cell": {"a": 13.617, "c": 3.822}, "sites": [["Sm", "6h", 0.0553, 0.2888, 0.25], ["Sm", "6h", 0.1183, 0.6035, 0.25], ["O", "6h", 0.4269, 0.0147, 0.25], ["Se", "6h", 0.4865, 0.2812, 0.25], ["F", "6h", 0.0669, 0.7522, 0.25], ["F", "6h", 0.2088, 0.1072, 0.25]], "relaxed_in": "r²SCAN", "starting_structure": "a calculated one from the Materials Project"}, "values": {"electronic_permittivity": 4.29, "refractive_index": 2.07, "principal_refractive_indices": [2.013, 2.013, 2.18], "birefringence": 0.167, "reflectance_below_the_gap": 0.122, "electronic_polarisability_Å3_per_formula_unit": 12.8, "electronic_permittivity_tensor": [[4.05, 0, 0], [0, 4.05, 0], [0, 0, 4.75]], "born_charges_e": [{"site": "Sm1", "mean": 4.01, "tensor": [[4.6, 0.44, 0], [0.46, 3.52, 0], [0, 0, 3.91]]}, {"site": "Sm2", "mean": 3.83, "tensor": [[3.57, 0.58, 0], [0.69, 3.43, 0], [0, 0, 4.49]]}, {"site": "O", "mean": -2.72, "tensor": [[-1.99, -0.15, 0], [-0.36, -3.38, 0], [0, 0, -2.78]]}, {"site": "Se", "mean": -2.07, "tensor": [[-1.68, 0.29, 0], [0.33, -1.79, 0], [0, 0, -2.74]]}, {"site": "F1", "mean": -1.58, "tensor": [[-1.73, -0.51, 0], [-0.54, -1.45, 0], [0, 0, -1.56]]}, {"site": "F2", "mean": -1.48, "tensor": [[-1.11, 0.28, 0], [0.36, -2.0, 0], [0, 0, -1.32]]}]}, "ground_state": {"method": "r²SCAN", "program": "our DFT code", "energy_above_hull_meV_per_atom": 0, "magnetic_order_without_4f_moments": "none"}, "notes_on_the_results": {"notes": ["The field's k-mesh was a little too coarse. So HSE06's response is corrected by two thirds of the change that r²SCAN shows from that mesh to a converged one, since HSE06's electronic permittivity changed by about that share in our tests. Uncorrected, the mean electronic permittivity is 4.26."]}, "run_times": {"this_property": ["Our DFT code, HSE06 single point (36 atoms, 16 k-points): 7.5 min on 16 vCPUs (Intel Xeon).", "Our DFT code, HSE06 DFPT permittivity and Born charges with their ground state (36 atoms, 16 k-points): 4.4 h on 32 vCPUs (Intel Xeon).", "Our DFT code, r²SCAN DFPT permittivity and Born charges with their ground state, 2 runs (36 atoms): 3.2 min (16 k-points) and 7.5 min (24 k-points, 160-point k-mesh for the field's response in a reduced basis) on 16 vCPUs (AMD EPYC).", "Together these used 147 vCPU-hours."]}}